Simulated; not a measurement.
{"formula": "RbSb2(PO4)(SO4)2", "space_group": "P-1", "property": "spin–orbit splittings at the band edges", "method": {"name": "r²SCAN with spin–orbit coupling", "program": "dft", "known_error": "In our tests on 11 semiconductors with no atom heavier than tellurium, r²SCAN's split-off energies were typically 5% under the measured ones (in Carrier and Wei, arXiv:cond-mat/0403409), while its gaps are usually too narrow, and its spin splittings have had only one test against measurement (Sakano et al., arXiv:1205.3005)."}, "notes": ["The bands, and so the gap, were made self-consistent with spin–orbit coupling, with no atom moved.", "The crystal has an inversion, which with time reversal keeps every level twofold, so no band's spins are split.", "Coordinates of k are in the reciprocal axes of the conventional cell.", "The remaining notes are on the crystal's structure and ground state.", "The gap in r²SCAN is typically 20 to 30% too narrow, by our tests."], "structure": {"cell": {"a": 5.193, "b": 7.995, "c": 12.93, "alpha": 82.2, "beta": 87.72, "gamma": 86.86}, "sites": [["Rb", "2i", 0.2247, 0.3336, 0.1461], ["Sb", "2i", 0.2798, 0.2352, 0.4627], ["Sb", "2i", 0.3072, 0.1939, 0.8244], ["P", "2i", 0.2338, 0.5332, 0.6397], ["S", "2i", 0.2086, 0.8882, 0.3444], ["S", "2i", 0.2409, 0.7887, 0.0292], ["O", "2i", 0.0035, 0.6983, 0.0701], ["O", "2i", 0.0126, 0.3503, 0.3633], ["O", "2i", 0.0652, 0.1066, 0.6824], ["O", "2i", 0.2123, 0.4244, 0.7474], ["O", "2i", 0.2298, 0.83, 0.4573], ["O", "2i", 0.2439, 0.954, 0.0646], ["O", "2i", 0.2493, 0.435, 0.5469], ["O", "2i", 0.266, 0.788, 0.9172], ["O", "2i", 0.3191, 0.0556, 0.317], ["O", "2i", 0.3577, 0.7637, 0.2849], ["O", "2i", 0.4685, 0.6783, 0.0795], ["O", "2i", 0.4745, 0.637, 0.6409]], "relaxed_in": "r²SCAN", "starting_structure": "a calculated one from the Materials Project"}, "values": {"r²SCAN_gap_without_the_coupling_eV": 4.72, "r²SCAN_gap_with_the_coupling_eV": 4.65, "valence_top_at": "zone-boundary point k = (0, 0.5, 0)", "conduction_bottom_at": "zone-boundary point k = (0.5, 0, 0.5)", "valence_spin_splitting_meV": 0, "valence_spin_splitting_coefficient_α_eV_Å": 0, "conduction_spin_splitting_meV": 0, "conduction_spin_splitting_coefficient_α_eV_Å": 0}, "ground_state": {"method": "r²SCAN", "program": "dft", "energy_above_hull_meV_per_atom": 0, "magnetic_order": "none"}, "notes_on_the_results": {"notes": ["Without the coupling, neither edge is a threefold level that lies clear of the other bands, so no split-off energy is given."]}, "run_times": {"this_property": ["r²SCAN+SOC single point with band energies (36 atoms, 24 k-points, with a search for the band edges over many further k-points): 49 s on 16 vCPUs (AMD EPYC)."]}}